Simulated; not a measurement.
{"formula": "Ag", "space_group": "P6_3/mmc", "property": "optical response and colour of a metal", "method": {"name": "r²SCAN", "program": "dft", "known_error": "In our tests on 21 metals, its reflectance near 633 nm missed the measured one by 4 percentage points in the median, but by 19 to 28 in copper, TiN and AuAl₂, and in an earlier test by 38 in VN."}, "notes": ["The spectrum is that of independent particles, without local fields or spin–orbit coupling. The free electrons' damping isn't calculated, but taken as 0.1 eV. The transitions between bands are smeared by 0.1 eV, and their lifetimes, which would smooth peaks and dips, are left out.", "A reflectance is a flat surface's at normal incidence, and the colour is that of its mirror reflection in daylight. They and ε are means over polarisations. The film is free-standing and has that mean ε, and the sunlight is AM1.5G. The sphere is far smaller than the wavelength, and a value for a range is a mean over photon energy.", "r²SCAN puts the filled d bands of Ag too high, so any transitions from them begin too low, in a true metal by some tenths of an eV.", "The lowest plasmon is taken as the first energy at which ε₁ rises through zero with an ε₂ under 2, or under 5 if that zero is sharp. The strongest peak of energy loss can lie far higher."], "structure": {"cell": {"a": 2.9, "c": 9.504}, "sites": [["Ag", "2a", 0, 0, 0], ["Ag", "2c", "1/3", "2/3", 0.25]], "relaxed_in": "r²SCAN", "starting_structure": "a calculated one from the Materials Project"}, "values": {"unscreened_plasma_energy_of_free_electrons_eV": 9.18, "polarisation_of_plasmon_and_onset": "none, as they are those of the mean ε", "lowest_plasmon_eV": 3.32, "interband_onset_eV": 0.61, "width_of_clear_window_above_plasmon_eV": 0.0, "reflectance_percent": {"450 nm": 92, "550 nm": 94, "633 nm": 95, "650 nm": 95}, "permittivity_at_633_nm": {"ε1": -18, "ε2": 2.3}, "interband_ε2": {"0.5 eV": 0.8, "0.75 eV": 1.3, "1 eV": 1.7, "1.25 eV": 6.1, "1.5 eV": 2.4, "2 eV": 1.1, "3 eV": 0.29, "5 eV": 4.2}, "plasmonic_quality_−ε1/ε2_at_633_nm": 7.9, "colour_CIELAB": {"L*": 98, "a*": 0, "b*": 2, "C*": 2}, "sunlight_absorbed_by_an_opaque_piece_percent": 8, "daylight_through_a_10_nm_film_percent": 55, "width_of_hyperbolic_range_eV": 0.0, "absorption_of_a_small_sphere_in_water_um2_per_um3": {"400 to 700 nm": 59, "700 to 1350 nm": 0.69}, "mean_interband_ε2_from_800_to_2500_nm": 2.7}, "measured": ["Measured on Ag (Fm-3m): plasma energy 9.2 eV (Drude fit with constant interband permittivity).", "Measured on Ag (Fm-3m): plasma energy 9.1 eV (Drude, interband term separate).", "Measured on Ag (Fm-3m): plasma energy 8.9 eV (Drude fit to optical data)."], "ground_state": {"method": "r²SCAN", "program": "dft", "energy_above_hull_meV_per_atom": 0, "magnetic_order": "none"}, "notes_on_the_results": {"notes": ["With the transitions between bands, the lowest plasmon lies at 3.32 eV, where the mean ε₁ rises through zero and ε₂, with the free electrons' part, is 1.9. By axis, the lowest plasmons are: 6.99 eV (a zero at 3.39 eV is too damped) across c and 3.26 eV along c.", "Up to 8 eV, the mean ε₂ of the transitions between bands has local peaks of 6.2 at 1.2 eV and 4.6 at 3.9 eV. It first reaches 1 at 0.61 eV. It is over 1 at the plasmon, so no clear window, in which it would stay under 1, opens there.", "At 633 nm, depending on the polarisation, it reflects 94% across c and 96% along c, a contrast of 3 points by the unrounded values.", "Between 0.5 and 5 eV, a small sphere of it in water absorbs with its most prominent peak at 2.97 eV, where its cross-section for each volume is 388 μm² per μm³ and ε is −3.5 + 0.44i for the polarisation that absorbs most. The sphere's plasmon needs ε₁ near −3.5 and a small ε₂.", "From 7.00 eV to 7.61 eV, ε₁ is negative for one polarisation and positive for another, and that is the widest of several such stretches. But to count as hyperbolic it has to be larger in size than ε₂ in both, and no such range is 0.05 eV wide. Within that stretch it comes nearest at 7.25 eV, where ε is 0.23 + 1.7i across c and −0.25 + 1.8i along c."]}, "run_times": {"this_property": ["r²SCAN single point with independent-particle optics (4 atoms, 1,125 k-points, 22 empty bands): 7.2 min on 4 vCPUs (AMD EPYC)."]}}